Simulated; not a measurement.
{"reaction": "[Ga(NEt2)]2 → 2 Ga(NEt2)", "what": "Splitting the dimer of (diethylamido)gallium, in the gas", "ligands": {"NEt2": "diethylamido"}, "about": "Each species is calculated as one uncharged molecule in vacuum, in its lowest form found, whatever its form in a real solid, liquid or vapour. Molecules are chosen to fill series, and some have never been made.", "series": ["Splitting the dimer of M(NEt2), in the gas", "Splitting the dimer of GaZ, in the gas"], "method": {"program": "The DFT code, in Gaussian basis sets, with all electrons and scalar relativity (X2C).", "structures": "Shapes, conformers and spins were searched with the learned potential OrbMol-v2. The lowest few of each spin were then relaxed in PBE0-D3(BJ), which also gave the harmonic vibrations. That used x2c-TZVPPall on C and H, and the energies' basis on other atoms.", "energies": "Single points on those structures, each with a search for lower electronic states, in x2c-TZVPPall (quadruple zeta from K on) with added diffuse functions, and with no counterpoise correction. Open shells are unrestricted, and so is a singlet where that lowers it. Each species has the spin that is lowest in ωB97M-V, which is the main method. ωB97M(2) is a double hybrid.", "CCSD(T)": "On restricted Hartree–Fock orbitals, in x2c-TZVPPall, plus MP2's change on going to x2c-QZVPPall with added diffuse functions. Hf to Hg instead have cc-pwCVTZ-PP and cc-pwCVQZ-PP, with core potentials. The valence is correlated, with any shells just under it, and the rest is frozen. It isn't extrapolated to a complete basis.", "thermal_terms": "An ideal gas at 1 bar, of rigid rotors with PBE0-D3(BJ)'s unscaled harmonic vibrations. The entropy of modes under about 100 cm⁻¹ is damped by Grimme's formula. Only one conformer counts, so entropies and free energies of floppy molecules are rough. All the methods share these terms, and the spin–orbit shift.", "charges_and_bond_orders": "Intrinsic charges and spin populations come from the DFT code's own form of intrinsic atomic orbitals, and bond orders are Wiberg–Mayer indices in similar orbitals.", "spin_orbit_coupling": "Only degenerate radicals' first-order lowering is counted, from their PBE0 orbitals, or for a free atom from the DFT code's built-in PBE atom."}, "check_against_measurements": "This reaction counts as unchecked, as the check had too few cases like it. On 20 measured enthalpies of splitting dimers (halides of Li, Na, K, Al, Ga, In, Sn and Fe, and Al2Me6), ωB97M-V is off by a mean of 5 kJ/mol (3.1%), and passes the marks that were set beforehand.", "check_of_the_search": "Of 139 random reactions that were searched again, with 2.5 times the effort and other random starts, 0 of 263 species and 2 of 32 saddles came out over 4 kJ/mol lower. The largest fall in a barrier was 41 kJ/mol (13%). The reaction enthalpies moved by a mean of 0.1 kJ/mol (0.04%). That leaves out 1 whose repeat hadn't ended.", "products_less_reactants": {"enthalpy_at_298_K_kJ_per_mol": {"ωB97M-V": 77.9, "PBE0-D3(BJ)": 76.7, "r²SCAN-D4": 78.1, "ωB97M(2)": 79.9, "CCSD(T)": 84.1}, "agreement": "The 5 values agree on its sign. They span 7 kJ/mol, or 10% of ωB97M-V's.", "its_parts_kJ_per_mol": {"ωB97M-V electronic energy": 83.7, "spin–orbit shift": 0.0, "PBE0-D3(BJ) zero-point energy": -4.5, "heating to 298 K": -1.4}, "PBE0-D3(BJ)_entropy_at_298_K_J_per_mol_K": 178, "ωB97M-V_Gibbs_energy_at_1_bar_kJ_per_mol": {"298 K": 25, "500 K": -14, "700 K": -52}, "D3(BJ)_dispersion's_part_of_PBE0's_value_kJ_per_mol": 25.7}, "ceilings_on_the_rate": {"method": "A rough ceiling, as no path was searched: the equilibrium constant, times the rate at which the two products would rejoin if every collision of hard spheres 5 Å across did so, and at most kT/h. A barrier to rejoining, a change of spin or the need to line up makes the real rate lower, perhaps by powers of ten. It's the forward rate alone, in the high-pressure limit, so a small molecule at a reactor's pressure can be far slower, and a surface far faster. The rates aren't checked against measurements, and an error of 10 kJ/mol changes one 8-fold at 300 °C. The methods share their entropies, whose error can be tenfold too, and isn't in the spread.", "200 °C": {"log10_of_the_rate_per_s": {"ωB97M-V": 10.3, "PBE0-D3(BJ)": 10.4, "r²SCAN-D4": 10.3, "ωB97M(2)": 10.1, "CCSD(T)": 9.6}, "spread_across_methods_in_powers_of_ten": 0.8, "in_ωB97M-V": {"set_by": "the products' parting", "ΔH_kJ_per_mol": 75, "log10_of_the_prefactor_of_exp(−ΔH/RT)_per_s": 18.6}}, "300 °C": {"log10_of_the_rate_per_s": {"ωB97M-V": 11.8, "PBE0-D3(BJ)": 11.9, "r²SCAN-D4": 11.8, "ωB97M(2)": 11.6, "CCSD(T)": 11.3}, "spread_across_methods_in_powers_of_ten": 0.7, "in_ωB97M-V": {"set_by": "the products' parting", "ΔH_kJ_per_mol": 73, "log10_of_the_prefactor_of_exp(−ΔH/RT)_per_s": 18.5}}, "400 °C": {"log10_of_the_rate_per_s": {"ωB97M-V": 12.9, "PBE0-D3(BJ)": 13.0, "r²SCAN-D4": 12.9, "ωB97M(2)": 12.7, "CCSD(T)": 12.4}, "spread_across_methods_in_powers_of_ten": 0.6, "in_ωB97M-V": {"set_by": "the products' parting", "ΔH_kJ_per_mol": 72, "log10_of_the_prefactor_of_exp(−ΔH/RT)_per_s": 18.4}}}, "species": [{"species": "[Ga(NEt2)]2", "name": "(diethylamido)gallium dimer", "formula": "C8H20Ga2N2", "spin": "singlet", "starts_relaxed": {"by the learned potential": 64, "by DFT, until clearly higher": 2}, "in_PBE0-D3(BJ)": {"bonds_to_the_centre": [{"ligand": "NEt2", "count": 2, "binds": "bridging", "distances_Å": {"Ga–N": [2.145, 2.154]}, "sum_of_those_bonds'_orders": 1.1, "ligand's_intrinsic_charge_e": -0.25}], "angles_degrees": {"N–Ga–N": [82]}, "distance_between_the_centres_Å": 3.257, "bond_order_between_the_centres": 0.05, "centre's_charge_e": {"intrinsic": 0.25, "Bader": 0.61}, "dipole_moment_D": 0.01, "highest_filled_level_eV": -4.81, "orbital_gap_eV": 3.67, "zero_point_energy_kJ_per_mol": 726.7, "entropy_at_298_K_J_per_mol_K": 561, "strongest_harmonic_infrared_bands_[cm⁻¹,km/mol]": [[453, 98], [552, 85], [1055, 76], [2959, 280], [3122, 140]], "atoms_Å": "Ga 0.000 0.000 0.000; C -2.393 -1.872 3.104; C -1.643 -1.478 1.840; N -1.265 -0.070 1.742; C -2.430 0.795 1.681; C -2.040 2.241 1.449; H -3.367 -1.386 3.163; H -1.828 -1.602 3.999; H -2.562 -2.950 3.121; H -2.244 -1.764 0.962; H -0.727 -2.082 1.779; H -3.020 0.736 2.606; H -3.100 0.463 0.871; H -1.412 2.618 2.262; H -2.923 2.880 1.395; H -1.489 2.361 0.511; Ga 0.211 0.406 3.225; C 2.595 2.286 0.121; C 1.852 1.887 1.388; N 1.476 0.478 1.482; C 2.643 -0.385 1.541; C 2.256 -1.832 1.772; H 3.568 1.799 0.053; H 2.024 2.021 -0.772; H 2.765 3.365 0.108; H 2.459 2.170 2.263; H 0.937 2.491 1.456; H 3.232 -0.323 0.616; H 3.313 -0.053 2.351; H 1.627 -2.208 0.960; H 3.139 -2.469 1.824; H 1.707 -1.953 2.711"}}, {"species": "Ga(NEt2)", "name": "(diethylamido)gallium", "formula": "C4H10GaN", "spin": "singlet", "spins_tried": ["singlet", "triplet"], "starts_relaxed": {"by the learned potential": 38, "by DFT, until clearly higher": 4}, "in_PBE0-D3(BJ)": {"bonds_to_the_centre": [{"ligand": "NEt2", "count": 1, "distances_Å": {"Ga–N": 1.894}, "bond_order": 1.05, "relaxed_force_constant_N_per_m": 251, "ligand's_intrinsic_charge_e": -0.28}], "centre's_charge_e": {"intrinsic": 0.28, "Bader": 0.57}, "dipole_moment_D": 1.01, "highest_filled_level_eV": -5.95, "orbital_gap_eV": 5.0, "zero_point_energy_kJ_per_mol": 361.1, "entropy_at_298_K_J_per_mol_K": 369, "strongest_harmonic_infrared_bands_[cm⁻¹,km/mol]": [[1207, 52], [1225, 99], [2953, 233], [2960, 85], [3125, 65]], "atoms_Å": "Ga 0.000 0.000 0.000; C 0.644 3.001 -0.232; C -0.504 2.662 -1.161; N -0.862 1.269 -1.110; C -1.950 0.946 -1.995; C -2.329 -0.520 -1.940; H 0.390 2.782 0.809; H 1.545 2.437 -0.492; H 0.894 4.061 -0.292; H -1.373 3.289 -0.901; H -0.230 2.948 -2.189; H -2.836 1.555 -1.749; H -1.690 1.211 -3.033; H -3.156 -0.734 -2.619; H -2.646 -0.811 -0.934; H -1.490 -1.158 -2.234"}}], "notes_on_the_results": {"remarks": ["The dimer is bridged by 2 NEt2."]}, "run_times": ["search over shapes, conformers and spins, with the learned potential OrbMol-v2, 2 runs (16 to 32 atoms): 47 to 429 s each on 4 vCPUs (AMD EPYC).", "PBE0-D3(BJ) relaxations and vibrations, in the DFT code (32 atoms): 431 s on 16 vCPUs (AMD EPYC).", "single points in four functionals, with PBE0's charges and bond orders, in the DFT code (32 atoms): 198 s on 16 vCPUs (AMD EPYC).", "PBE0-D3(BJ) relaxations and vibrations, in the DFT code (16 atoms): 193 s on 8 vCPUs (AMD EPYC).", "single points in four functionals, with PBE0's charges and bond orders, in the DFT code (16 atoms): 69 s on 8 vCPUs (AMD EPYC).", "CCSD(T) in a triple-zeta basis, and MP2 in a quadruple-zeta one, in the DFT code (32 atoms): 54 s on one H200.", "CCSD(T) in a triple-zeta basis, and MP2 in a quadruple-zeta one, in the DFT code (16 atoms): 104 s on 16 vCPUs (AMD EPYC)."]}